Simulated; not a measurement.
{"step": "CH2CNC* → CH2C* + CN*", "face": "Ru(0001)", "about": "Part of a network of reactions for the thermal atomic layer deposition of Ru on itself. The slab was cut from the crystal at rev-vdW-DF2's lattice (a = 2.711, c = 4.276 Å), and is 6.4 Å thick, with its lowest 50% of atoms held. In rev-vdW-DF2's tests of this slab with Cl, CO and an adatom, a finer k-mesh than the energies' moved an energy of adsorption by up to 0.01 eV (0.5%), a wider cell (where the site was the same) by 0.01 eV (0.6%), and more held layers by 0.07 eV (3.3%), where the percentages are of those energies' mean size.", "method": "Plane-wave PAW DFT in our DFT code. rev-vdW-DF2 made the structures and vibrations, from starts that learned potentials proposed, and r²SCAN+rVV10, optB88-vdW and RPBE are single points on those structures. optB88-vdW is close kin to rev-vdW-DF2, so their agreement shows little, and RPBE has no dispersion, so it binds large fragments too weakly. A star marks what is adsorbed. Each fragment is alone in its cell on a clean face, where a film that grows is crowded and rough. Energies are electronic, with no zero-point energy unless they say so. The slab is Ru64, with its lowest 32 atoms held, in a cell of 1.02 nm² by 22.5 Å, with a dipole correction. Its k-mesh is 2×2 shifted for structures and 3×3 shifted for energies, which are extrapolated from a Gaussian smearing of 0.2 eV. Each energy had a search for lower electronic states. rev-vdW-DF2's also tested for a magnet, and the other methods have spin only where it found one. Wavenumbers are with the slab held still, so by the reduced mass the stretch of a bond to one of its atoms is too low, by up to about half where that atom is much the lighter. Reactants and products are each at their lowest found, and apart, from runs that aren't among those timed here. Atoms count as bonded within 1.22 times the sum of their covalent radii plus 0.1 Å, and hollows of different stacking aren't told apart.", "search": "The learned potential PET-MAD began 18 scans and 40 guesses with the bonds half made, and refined the lowest, which it also tried at 24 other places. Another learned potential climbed from 32 copies of the lowest tops. DFT tried 2 of the lowest paths, and a lower one may exist. Moves between sites and conformers are taken to be faster than the step. One calculator jumped between all these structures, which is the likely cause of any warning on its trajectory's energy.", "known_errors": ["Against 15 barriers of small molecules on Ru, Rh, Ir and NiAl, derived from measurements (three are those of functionals that match molecular beams, one of them RPBE), the mean absolute error was 0.41 eV (46% of the mean size) in rev-vdW-DF2, 0.50 (55%) in r²SCAN+rVV10, 0.35 (39%) in optB88-vdW and 0.16 (18%) in RPBE. On average rev-vdW-DF2 put the 7 from the gas 0.56 eV (77%) too low, the 5 splittings on the surface 0.29 eV (31%) too low and the 3 recombinations 0.28 eV (22%) too high. In rev-vdW-DF2, 29 differences between them of over 0.2 eV (0.87 on average) were 58% off, and 86% had the right sign. So rev-vdW-DF2 missed our pass mark (0.2 eV and 25%, with differences under 50% off and 85% right in sign). RPBE met it. Trends between faces are barely tested. No measured case had a halogen, a precursor or a large ligand, or was on Mo or a silicide.", "A random 162 steps were searched again on PET-MAD alone, about three times as hard and from another seed. In rev-vdW-DF2 its top was over 0.1 eV lower (about 14% of a typical barrier) in 24, and that much higher in 11. Only 10 of the lower ones were converged saddles that lead to the products, and those were at most 0.5 eV lower.", "As a test of the program alone, VASP made r²SCAN+rVV10 single points on the same structures for 1099 steps of smaller fragments without spin. Its barriers differed from our DFT code's by a mean 0.004 eV (0.6% of their mean size), and by at most 0.03."], "outcome": "The top is a saddle that was converged on DFT's forces, with a negative curvature along its mode. DFT relaxations from its two sides gave the structures before and after it. Those could stop at 0.05 eV/Å, so either may be a shelf and no true minimum.", "top_above_the_reactants_eV": {"rev-vdW-DF2": 0.45, "r²SCAN+rVV10": 0.46, "optB88-vdW": 0.44, "RPBE": 0.43, "range": "0.03 eV, 7% of their mean size (0.02 eV without RPBE)"}, "reaction_energy_eV": {"rev-vdW-DF2": -0.73, "r²SCAN+rVV10": -0.88, "optB88-vdW": -0.78, "RPBE": -0.82, "range": "0.15 eV, 19% of their mean size (0.15 eV without RPBE)", "signs": "agree"}, "rates": {"about": "By transition-state theory, at kT/h over the highest in free energy of the top and the two sides, with no tunnelling, diffusion or count of equivalent paths. Where two fragments meet, a constant is per site, and is to be multiplied by both coverages. The adsorbate's atoms vibrate harmonically on a rigid slab, with imaginary modes and those under 50 cm⁻¹ raised to that, which understates the entropy of what is loosely bound.", "°C": [200, 300, 400], "forward": {"rev-vdW-DF2_zero_point_change_to_the_top_eV": -0.06, "rev-vdW-DF2_prefactor_over_the_top_at_300_°C_per_s": "1.7e+13", "log10_rate_constant_per_s": {"rev-vdW-DF2": [9.0, 9.8, 10.4], "r²SCAN+rVV10": [8.9, 9.7, 10.3], "optB88-vdW": [9.1, 9.9, 10.4], "RPBE": [9.2, 10.0, 10.5], "range": [0.3, 0.3, 0.2], "range_without_RPBE": [0.2, 0.2, 0.1]}}, "backward": {"rev-vdW-DF2_zero_point_change_to_the_top_eV": -0.02, "rev-vdW-DF2_prefactor_over_the_top_at_300_°C_per_s": "3.0e+12", "log10_rate_constant_per_s": {"rev-vdW-DF2": [0.1, 2.2, 3.8], "r²SCAN+rVV10": [-1.6, 0.8, 2.6], "optB88-vdW": [-0.3, 1.9, 3.5], "RPBE": [-0.7, 1.6, 3.2], "range": [1.7, 1.4, 1.2], "range_without_RPBE": [1.7, 1.4, 1.2]}}}, "in_rev-vdW-DF2": {"apart": {"CH2CNC*": "C to 3 Ru; N to 1 Ru; C to 2 Ru; C to 1 Ru", "CH2C*": "C to 3 Ru; C to 1 Ru", "CN*": "C to 3 Ru; N to 2 Ru"}, "along_the_path": {"before": {"eV_against_the_top_on_the_structures_mesh": -0.45, "parting_N2–C3_Å": 1.41, "bonded": "C to 3 Ru; N to 1 Ru; C to 2 Ru; C to 1 Ru"}, "top": {"eV_against_the_top_on_the_structures_mesh": 0.0, "parting_N2–C3_Å": 1.83, "bonded": "C to 3 Ru (×2); N to 1 Ru; C to 1 Ru"}, "after": {"eV_against_the_top_on_the_structures_mesh": -1.02, "parting_N2–C3_Å": 3.09, "bonded": "C to 3 Ru (×2); N to 2 Ru; C to 1 Ru"}}, "at_the_top": {"bonds_to_the_slab_Å": {"C1–Ru(s)": [2.05, 2.06, 2.12], "N2–Ru(s)": [2.18], "C3–Ru(s)": [2.01, 2.13, 2.27], "C4–Ru(s)": [2.21]}, "own_bonds_Å": {"C1–N2": 1.28, "N2–C3": 1.83, "C3–C4": 1.42, "C4–H5": 1.09, "C4–H6": 1.1}, "bader_charge_e": -1.01, "bader_charges_e": {"C1": 0.2, "N2": -0.93, "C3": -0.28, "C4": -0.12, "H5": 0.05, "H6": 0.06}, "work_function_eV": {"clean": 5.3, "with_it": 5.28}, "d_band_centre_of_the_bonded_atoms_when_clean_eV": -1.46, "largest_move_of_a_slab_atom_Å": 0.1, "wavenumbers_cm-1": "474i 188 222 245 336 351 404 422 463 490 628 874 959 1200 1337 1394 2991 3068", "structure_Å": "C1 0.00 0.00 1.35; N2 0.15 1.03 2.10; C3 1.39 2.22 1.46; C4 1.35 3.44 2.19; H5 2.29 3.79 2.64; H6 0.45 3.67 2.77; Ru(s) 1.37 -0.79 0.05; Ru(s) -0.09 1.66 0.03; Ru(s) -1.44 -0.76 0.09; Ru(s) 2.71 1.59 0.08; Ru(s) 1.30 4.00 0.05"}}, "run_times": ["a search for a fragment's poses with the learned potential PET-MAD (70 atoms): 376 s on 16 vCPUs (AMD EPYC).", "a search for a step's saddles with the learned potential PET-MAD (70 atoms): 934 s on 16 vCPUs (AMD EPYC).", "rev-vdW-DF2 search for a saddle and its ends in our DFT code, with the learned potential PET-MAD choosing the steps, 2 runs (70 atoms): 354 to 404 s each on 16 vCPUs (AMD EPYC).", "rev-vdW-DF2 relaxation of a slab in our DFT code (64 atoms): 29 s on 16 vCPUs (AMD EPYC).", "rev-vdW-DF2 single point on a slab in our DFT code, with a search for lower electronic states, 3 runs (64 to 70 atoms): 16 to 310 s each on 16 vCPUs (AMD EPYC).", "r²SCAN+rVV10 single point on a slab in our DFT code, with a search for lower electronic states, 2 runs (64 to 70 atoms): 130 to 191 s each on 16 vCPUs (AMD EPYC).", "optB88-vdW single point on a slab in our DFT code, with a search for lower electronic states, 2 runs (64 to 70 atoms): 32 to 58 s each on 16 vCPUs (AMD EPYC).", "RPBE single point on a slab in our DFT code, with a search for lower electronic states, 2 runs (64 to 70 atoms): 24 to 52 s each on 16 vCPUs (AMD EPYC).", "searches for saddles and their ends with a learned potential, and not DFT (70 atoms): 8 s on one shared H100.", "rev-vdW-DF2 force constants of an adsorbate by finite differences in our DFT code (70 atoms): 598 s on 16 vCPUs (AMD EPYC)."]}